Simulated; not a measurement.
{"series": "On amorphous HfO₂ with 6.7 F per nm², one Hf atom takes one Cl after another", "what_changes": "their number", "about": "These values are gathered from the members' own records, and the series may have further members that aren't given here. A pair of members is compared in the methods that have both. The methods disagree on it if two put it in opposite orders, each by more than any stated margin, and it's otherwise too close to tell if one is within that margin. Signs are counted likewise. A percentage is null where the mean size is within the margin. Agreement between methods doesn't show that they're right.", "quantities": [{"quantity": "the energy to take up the last ligand from its acid, in eV", "methods_and_checks": ["A model of a step in thermal atomic layer etching. Materials and reagents are varied systematically, so this pair needn't be a known or workable etch. Each value is the energy of its equation's right side less the left, so a large positive one is a very unfavourable step. What isn't in square brackets is a gas. Each gas is the one written molecule, though some would condense or form dimers, as those of Al and Ga do strongly. Plane-wave PAW DFT, with no zero-point terms. Learned potentials proposed the structures, r²SCAN+rVV10 converged them, and any other method is a single point on those. RPBE has no dispersion term, so can put a state that dispersion binds, as it does a large adsorbed molecule, far too high. This sort missed our check against the temperatures at which chlorosilanes and TiCl₄ begin to etch fluoride powders, which tests only an order. Over 17 cases, the energy of an atom's whole removal from one flat face in r²SCAN+rVV10 put 28 of 38 like pairs (74%) in the measured order, where the mark was 75% and chance gives 50%. Those cases rest on seven slabs, and no other ligand or sort of surface was tested. With two or more ligands on the atom, one search alone can miss a far lower form. "], "members": [{"member": "1", "note": "[surface] + HCl → [Hf with 1 Cl] + HF. It starts from a rebuilt surface, 0.21 eV below the prepared one in r²SCAN+rVV10, in which the Hf atom has 5 F and 1 O as neighbours. An O and an F beside that atom have traded sites. The whole face can rebuild to a lower form. Its own record lists a doubt.", "r²SCAN+rVV10": 0.2, "HSE06-D3(BJ)": 0.03, "rev-vdW-DF2": 0.18, "RPBE": 0.27, "ωB97M-V": 0.18}, {"member": "2", "note": "[Hf with 1 Cl] + HCl → [Hf with 2 Cl] + HF. It starts from a rebuilt surface, 0.21 eV below the prepared one in r²SCAN+rVV10, in which the Hf atom has 5 F and 1 O as neighbours. An O and an F beside that atom have traded sites. The whole face can rebuild to a lower form. Its own record lists a doubt.", "r²SCAN+rVV10": 0.25, "HSE06-D3(BJ)": 0.09, "rev-vdW-DF2": 0.23, "RPBE": 0.27, "ωB97M-V": 0.25}, {"member": "3", "note": "[Hf with 2 Cl] + HCl → [Hf with 3 Cl] + HF. It starts from a rebuilt surface, 0.21 eV below the prepared one in r²SCAN+rVV10, in which the Hf atom has 5 F and 1 O as neighbours. An O and an F beside that atom have traded sites. The whole face can rebuild to a lower form. Its own record lists a doubt.", "r²SCAN+rVV10": 0.26, "HSE06-D3(BJ)": 0.14, "rev-vdW-DF2": 0.26, "RPBE": 0.29, "ωB97M-V": 0.24}, {"member": "4", "note": "[Hf with 3 Cl] + HCl → [Hf with 4 Cl] + HF. It starts from a rebuilt surface, 0.21 eV below the prepared one in r²SCAN+rVV10, in which the Hf atom has 5 F and 1 O as neighbours. An O and an F beside that atom have traded sites. With 4 Cl, 1 of the surface's own O has changed site. That state's energy includes this, on which the methods can differ much. By a learned potential, the surface with 4 Cl on its Hf atom and 4 F fewer is metastable by about 0.4 eV. The whole face can rebuild to a lower form. Its own record lists a doubt.", "r²SCAN+rVV10": 0.52, "HSE06-D3(BJ)": 0.39, "rev-vdW-DF2": 0.54, "RPBE": 1.02, "ωB97M-V": 0.36}], "agreement": {"margin": 0.03, "all methods but RPBE": {"on_each_member's_sign": {"agree": 3, "disagree": 0, "too_close_to_tell": 1}, "on_each_pair's_order": {"agree": 5, "disagree": 0, "too_close_to_tell": 1}}, "all methods": {"on_each_member's_sign": {"agree": 3, "disagree": 0, "too_close_to_tell": 1}, "on_each_pair's_order": {"agree": 3, "disagree": 0, "too_close_to_tell": 3}}, "HSE06-D3(BJ) against r²SCAN+rVV10": {"on_each_member's_sign": {"agree": 3, "disagree": 0, "too_close_to_tell": 1}, "on_each_pair's_order": {"agree": 5, "disagree": 0, "too_close_to_tell": 1}, "mean_difference": -0.145, "mean_absolute_difference_as_percent_of_the_mean_size": 47.2, "mean_absolute_difference_in_changes_between_members_as_percent_of_their_mean_size": 18.6}, "rev-vdW-DF2 against r²SCAN+rVV10": {"on_each_member's_sign": {"agree": 4, "disagree": 0}, "on_each_pair's_order": {"agree": 5, "disagree": 0, "too_close_to_tell": 1}, "mean_difference": -0.005, "mean_absolute_difference_as_percent_of_the_mean_size": 4.9, "mean_absolute_difference_in_changes_between_members_as_percent_of_their_mean_size": 14.4}, "ωB97M-V against r²SCAN+rVV10": {"on_each_member's_sign": {"agree": 4, "disagree": 0}, "on_each_pair's_order": {"agree": 5, "disagree": 0, "too_close_to_tell": 1}, "mean_difference": -0.05, "mean_absolute_difference_as_percent_of_the_mean_size": 16.3, "mean_absolute_difference_in_changes_between_members_as_percent_of_their_mean_size": 49.5}, "RPBE against r²SCAN+rVV10": {"on_each_member's_sign": {"agree": 4, "disagree": 0}, "on_each_pair's_order": {"agree": 3, "disagree": 0, "too_close_to_tell": 3}, "mean_difference": 0.155, "mean_absolute_difference_as_percent_of_the_mean_size": 50.4, "mean_absolute_difference_in_changes_between_members_as_percent_of_their_mean_size": 152.6}}}, {"quantity": "the energy for the atom to leave with its ligands, in eV", "methods_and_checks": ["A model of a step in thermal atomic layer etching. Materials and reagents are varied systematically, so this pair needn't be a known or workable etch. Each value is the energy of its equation's right side less the left, so a large positive one is a very unfavourable step. What isn't in square brackets is a gas. Each gas is the one written molecule, though some would condense or form dimers, as those of Al and Ga do strongly. Plane-wave PAW DFT, with no zero-point terms. Learned potentials proposed the structures, r²SCAN+rVV10 converged them, and any other method is a single point on those. RPBE has no dispersion term, so can put a state that dispersion binds, as it does a large adsorbed molecule, far too high. This sort missed our check against the temperatures at which chlorosilanes and TiCl₄ begin to etch fluoride powders, which tests only an order. Over 17 cases, the energy of an atom's whole removal from one flat face in r²SCAN+rVV10 put 28 of 38 like pairs (74%) in the measured order, where the mark was 75% and chance gives 50%. Those cases rest on seven slabs, and no other ligand or sort of surface was tested. With two or more ligands on the atom, one search alone can miss a far lower form. "], "members": [{"member": "1", "note": "[Hf with 1 Cl] → [vacancy] + HfF₃Cl. It starts from a rebuilt surface, 0.21 eV below the prepared one in r²SCAN+rVV10, in which the Hf atom has 5 F and 1 O as neighbours. An O and an F beside that atom have traded sites. Around the vacancy, 1 of the surface's own O has changed site. That state's energy includes this, on which the methods can differ much. The whole face can rebuild to a lower form. Its own record lists a doubt.", "r²SCAN+rVV10": 4.51, "HSE06-D3(BJ)": 4.35, "rev-vdW-DF2": 3.66, "RPBE": 1.91, "ωB97M-V": 4.66}, {"member": "2", "note": "[Hf with 2 Cl] → [vacancy] + HfF₂Cl₂. It starts from a rebuilt surface, 0.21 eV below the prepared one in r²SCAN+rVV10, in which the Hf atom has 5 F and 1 O as neighbours. An O and an F beside that atom have traded sites. Around the vacancy, 1 of the surface's own O has changed site. That state's energy includes this, on which the methods can differ much. The whole face can rebuild to a lower form. Its own record lists a doubt.", "r²SCAN+rVV10": 4.44, "HSE06-D3(BJ)": 4.39, "rev-vdW-DF2": 3.64, "RPBE": 1.86, "ωB97M-V": 4.6}, {"member": "3", "note": "[Hf with 3 Cl] → [vacancy] + HfFCl₃. It starts from a rebuilt surface, 0.21 eV below the prepared one in r²SCAN+rVV10, in which the Hf atom has 5 F and 1 O as neighbours. An O and an F beside that atom have traded sites. Around the vacancy, 1 of the surface's own O has changed site. That state's energy includes this, on which the methods can differ much. The whole face can rebuild to a lower form. Its own record lists a doubt.", "r²SCAN+rVV10": 4.38, "HSE06-D3(BJ)": 4.38, "rev-vdW-DF2": 3.59, "RPBE": 1.8, "ωB97M-V": 4.55}, {"member": "4", "note": "[Hf with 4 Cl] → [vacancy] + HfCl₄. It starts from a rebuilt surface, 0.21 eV below the prepared one in r²SCAN+rVV10, in which the Hf atom has 5 F and 1 O as neighbours. An O and an F beside that atom have traded sites. With 4 Cl, 1 of the surface's own O has changed site. That state's energy includes this, on which the methods can differ much. Around the vacancy, 1 of the surface's own O has changed site. That state's energy includes this, on which the methods can differ much. By a learned potential, the surface with 4 Cl on its Hf atom and 4 F fewer is metastable by about 0.4 eV. The whole face can rebuild to a lower form. Its own record lists a doubt.", "r²SCAN+rVV10": 4.06, "HSE06-D3(BJ)": 4.11, "rev-vdW-DF2": 3.26, "RPBE": 1.02, "ωB97M-V": 4.39}], "agreement": {"margin": 0.03, "all methods but RPBE": {"on_each_member's_sign": {"agree": 4, "disagree": 0}, "on_each_pair's_order": {"agree": 3, "disagree": 1, "too_close_to_tell": 2}}, "all methods": {"on_each_member's_sign": {"agree": 4, "disagree": 0}, "on_each_pair's_order": {"agree": 3, "disagree": 1, "too_close_to_tell": 2}}, "HSE06-D3(BJ) against r²SCAN+rVV10": {"on_each_member's_sign": {"agree": 4, "disagree": 0}, "on_each_pair's_order": {"agree": 3, "disagree": 1, "too_close_to_tell": 2}, "mean_difference": -0.04, "mean_absolute_difference_as_percent_of_the_mean_size": 1.5, "mean_absolute_difference_in_changes_between_members_as_percent_of_their_mean_size": 48.2}, "rev-vdW-DF2 against r²SCAN+rVV10": {"on_each_member's_sign": {"agree": 4, "disagree": 0}, "on_each_pair's_order": {"agree": 5, "disagree": 0, "too_close_to_tell": 1}, "mean_difference": -0.81, "mean_absolute_difference_as_percent_of_the_mean_size": 18.6, "mean_absolute_difference_in_changes_between_members_as_percent_of_their_mean_size": 12.8}, "ωB97M-V against r²SCAN+rVV10": {"on_each_member's_sign": {"agree": 4, "disagree": 0}, "on_each_pair's_order": {"agree": 6, "disagree": 0}, "mean_difference": 0.202, "mean_absolute_difference_as_percent_of_the_mean_size": 4.7, "mean_absolute_difference_in_changes_between_members_as_percent_of_their_mean_size": 39.0}, "RPBE against r²SCAN+rVV10": {"on_each_member's_sign": {"agree": 4, "disagree": 0}, "on_each_pair's_order": {"agree": 6, "disagree": 0}, "mean_difference": -2.7, "mean_absolute_difference_as_percent_of_the_mean_size": 62.1, "mean_absolute_difference_in_changes_between_members_as_percent_of_their_mean_size": 99.3}}}, {"quantity": "the energy of the whole removal from this site, in eV", "methods_and_checks": ["A model of a step in thermal atomic layer etching. Materials and reagents are varied systematically, so this pair needn't be a known or workable etch. Each value is the energy of its equation's right side less the left, so a large positive one is a very unfavourable step. What isn't in square brackets is a gas. Each gas is the one written molecule, though some would condense or form dimers, as those of Al and Ga do strongly. Plane-wave PAW DFT, with no zero-point terms. Learned potentials proposed the structures, r²SCAN+rVV10 converged them, and any other method is a single point on those. RPBE has no dispersion term, so can put a state that dispersion binds, as it does a large adsorbed molecule, far too high. This sort missed our check against the temperatures at which chlorosilanes and TiCl₄ begin to etch fluoride powders, which tests only an order. Over 17 cases, the energy of an atom's whole removal from one flat face in r²SCAN+rVV10 put 28 of 38 like pairs (74%) in the measured order, where the mark was 75% and chance gives 50%. Those cases rest on seven slabs, and no other ligand or sort of surface was tested. With two or more ligands on the atom, one search alone can miss a far lower form. "], "members": [{"member": "1", "note": "[surface] + HCl → [vacancy] + HfF₃Cl + HF. It starts from a rebuilt surface, 0.21 eV below the prepared one in r²SCAN+rVV10, in which the Hf atom has 5 F and 1 O as neighbours. An O and an F beside that atom have traded sites. Around the vacancy, 1 of the surface's own O has changed site. That state's energy includes this, on which the methods can differ much. The whole face can rebuild to a lower form. Its own record lists a doubt.", "r²SCAN+rVV10": 4.71, "HSE06-D3(BJ)": 4.39, "rev-vdW-DF2": 3.84, "RPBE": 2.18, "ωB97M-V": 4.84}, {"member": "2", "note": "[surface] + 2 HCl → [vacancy] + HfF₂Cl₂ + 2 HF. It starts from a rebuilt surface, 0.21 eV below the prepared one in r²SCAN+rVV10, in which the Hf atom has 5 F and 1 O as neighbours. An O and an F beside that atom have traded sites. Around the vacancy, 1 of the surface's own O has changed site. That state's energy includes this, on which the methods can differ much. The whole face can rebuild to a lower form. Its own record lists a doubt.", "r²SCAN+rVV10": 4.9, "HSE06-D3(BJ)": 4.51, "rev-vdW-DF2": 4.05, "RPBE": 2.4, "ωB97M-V": 5.03}, {"member": "3", "note": "[surface] + 3 HCl → [vacancy] + HfFCl₃ + 3 HF. It starts from a rebuilt surface, 0.21 eV below the prepared one in r²SCAN+rVV10, in which the Hf atom has 5 F and 1 O as neighbours. An O and an F beside that atom have traded sites. Around the vacancy, 1 of the surface's own O has changed site. That state's energy includes this, on which the methods can differ much. The whole face can rebuild to a lower form. Its own record lists a doubt.", "r²SCAN+rVV10": 5.09, "HSE06-D3(BJ)": 4.64, "rev-vdW-DF2": 4.26, "RPBE": 2.63, "ωB97M-V": 5.22}, {"member": "4", "note": "[surface] + 4 HCl → [vacancy] + HfCl₄ + 4 HF. It starts from a rebuilt surface, 0.21 eV below the prepared one in r²SCAN+rVV10, in which the Hf atom has 5 F and 1 O as neighbours. An O and an F beside that atom have traded sites. Around the vacancy, 1 of the surface's own O has changed site. That state's energy includes this, on which the methods can differ much. The whole face can rebuild to a lower form. Its own record lists a doubt.", "r²SCAN+rVV10": 5.29, "HSE06-D3(BJ)": 4.76, "rev-vdW-DF2": 4.47, "RPBE": 2.87, "ωB97M-V": 5.42}], "agreement": {"margin": 0.03, "all methods but RPBE": {"on_each_member's_sign": {"agree": 4, "disagree": 0}, "on_each_pair's_order": {"agree": 6, "disagree": 0}}, "all methods": {"on_each_member's_sign": {"agree": 4, "disagree": 0}, "on_each_pair's_order": {"agree": 6, "disagree": 0}}, "HSE06-D3(BJ) against r²SCAN+rVV10": {"on_each_member's_sign": {"agree": 4, "disagree": 0}, "on_each_pair's_order": {"agree": 6, "disagree": 0}, "mean_difference": -0.423, "mean_absolute_difference_as_percent_of_the_mean_size": 8.5, "mean_absolute_difference_in_changes_between_members_as_percent_of_their_mean_size": 35.8}, "rev-vdW-DF2 against r²SCAN+rVV10": {"on_each_member's_sign": {"agree": 4, "disagree": 0}, "on_each_pair's_order": {"agree": 6, "disagree": 0}, "mean_difference": -0.843, "mean_absolute_difference_as_percent_of_the_mean_size": 16.9, "mean_absolute_difference_in_changes_between_members_as_percent_of_their_mean_size": 8.8}, "ωB97M-V against r²SCAN+rVV10": {"on_each_member's_sign": {"agree": 4, "disagree": 0}, "on_each_pair's_order": {"agree": 6, "disagree": 0}, "mean_difference": 0.13, "mean_absolute_difference_as_percent_of_the_mean_size": 2.6, "mean_absolute_difference_in_changes_between_members_as_percent_of_their_mean_size": 0.0}, "RPBE against r²SCAN+rVV10": {"on_each_member's_sign": {"agree": 4, "disagree": 0}, "on_each_pair's_order": {"agree": 6, "disagree": 0}, "mean_difference": -2.48, "mean_absolute_difference_as_percent_of_the_mean_size": 49.6, "mean_absolute_difference_in_changes_between_members_as_percent_of_their_mean_size": 19.2}}}, {"quantity": "the energy to take up the last ligand from another reagent, in eV", "methods_and_checks": ["A model of a step in thermal atomic layer etching. Materials and reagents are varied systematically, so this pair needn't be a known or workable etch. Each value is the energy of its equation's right side less the left, so a large positive one is a very unfavourable step. What isn't in square brackets is a gas. Each gas is the one written molecule, though some would condense or form dimers, as those of Al and Ga do strongly. Plane-wave PAW DFT, with no zero-point terms. Learned potentials proposed the structures, r²SCAN+rVV10 converged them, and any other method is a single point on those. RPBE has no dispersion term, so can put a state that dispersion binds, as it does a large adsorbed molecule, far too high. This sort missed our check against the temperatures at which chlorosilanes and TiCl₄ begin to etch fluoride powders, which tests only an order. Over 17 cases, the energy of an atom's whole removal from one flat face in r²SCAN+rVV10 put 28 of 38 like pairs (74%) in the measured order, where the mark was 75% and chance gives 50%. Those cases rest on seven slabs, and no other ligand or sort of surface was tested. With two or more ligands on the atom, one search alone can miss a far lower form. "], "members": [{"member": "1", "note": "[surface] + SiCl₄ → [Hf with 1 Cl] + SiFCl₃. It starts from a rebuilt surface, 0.21 eV below the prepared one in r²SCAN+rVV10, in which the Hf atom has 5 F and 1 O as neighbours. An O and an F beside that atom have traded sites. The whole face can rebuild to a lower form. Its own record lists a doubt.", "r²SCAN+rVV10": -0.34, "HSE06-D3(BJ)": -0.4, "rev-vdW-DF2": -0.3, "RPBE": -0.19, "ωB97M-V": -0.34}, {"member": "2", "note": "[Hf with 1 Cl] + SiCl₄ → [Hf with 2 Cl] + SiFCl₃. It starts from a rebuilt surface, 0.21 eV below the prepared one in r²SCAN+rVV10, in which the Hf atom has 5 F and 1 O as neighbours. An O and an F beside that atom have traded sites. The whole face can rebuild to a lower form. Its own record lists a doubt.", "r²SCAN+rVV10": -0.29, "HSE06-D3(BJ)": -0.34, "rev-vdW-DF2": -0.25, "RPBE": -0.19, "ωB97M-V": -0.28}, {"member": "3", "note": "[Hf with 2 Cl] + SiCl₄ → [Hf with 3 Cl] + SiFCl₃. It starts from a rebuilt surface, 0.21 eV below the prepared one in r²SCAN+rVV10, in which the Hf atom has 5 F and 1 O as neighbours. An O and an F beside that atom have traded sites. The whole face can rebuild to a lower form. Its own record lists a doubt.", "r²SCAN+rVV10": -0.28, "HSE06-D3(BJ)": -0.3, "rev-vdW-DF2": -0.22, "RPBE": -0.17, "ωB97M-V": -0.29}, {"member": "4", "note": "[Hf with 3 Cl] + SiCl₄ → [Hf with 4 Cl] + SiFCl₃. It starts from a rebuilt surface, 0.21 eV below the prepared one in r²SCAN+rVV10, in which the Hf atom has 5 F and 1 O as neighbours. An O and an F beside that atom have traded sites. With 4 Cl, 1 of the surface's own O has changed site. That state's energy includes this, on which the methods can differ much. By a learned potential, the surface with 4 Cl on its Hf atom and 4 F fewer is metastable by about 0.4 eV. The whole face can rebuild to a lower form. Its own record lists a doubt.", "r²SCAN+rVV10": -0.02, "HSE06-D3(BJ)": -0.04, "rev-vdW-DF2": 0.07, "RPBE": 0.56, "ωB97M-V": -0.16}], "agreement": {"margin": 0.03, "all methods but RPBE": {"on_each_member's_sign": {"agree": 3, "disagree": 1}, "on_each_pair's_order": {"agree": 5, "disagree": 0, "too_close_to_tell": 1}}, "all methods": {"on_each_member's_sign": {"agree": 3, "disagree": 1}, "on_each_pair's_order": {"agree": 3, "disagree": 0, "too_close_to_tell": 3}}, "HSE06-D3(BJ) against r²SCAN+rVV10": {"on_each_member's_sign": {"agree": 3, "disagree": 0, "too_close_to_tell": 1}, "on_each_pair's_order": {"agree": 5, "disagree": 0, "too_close_to_tell": 1}, "mean_difference": -0.0375, "mean_absolute_difference_as_percent_of_the_mean_size": 16.1, "mean_absolute_difference_in_changes_between_members_as_percent_of_their_mean_size": 15.5}, "rev-vdW-DF2 against r²SCAN+rVV10": {"on_each_member's_sign": {"agree": 3, "disagree": 0, "too_close_to_tell": 1}, "on_each_pair's_order": {"agree": 5, "disagree": 0, "too_close_to_tell": 1}, "mean_difference": 0.0575, "mean_absolute_difference_as_percent_of_the_mean_size": 24.7, "mean_absolute_difference_in_changes_between_members_as_percent_of_their_mean_size": 17.5}, "ωB97M-V against r²SCAN+rVV10": {"on_each_member's_sign": {"agree": 3, "disagree": 0, "too_close_to_tell": 1}, "on_each_pair's_order": {"agree": 5, "disagree": 0, "too_close_to_tell": 1}, "mean_difference": -0.035, "mean_absolute_difference_as_percent_of_the_mean_size": 17.2, "mean_absolute_difference_in_changes_between_members_as_percent_of_their_mean_size": 47.4}, "RPBE against r²SCAN+rVV10": {"on_each_member's_sign": {"agree": 3, "disagree": 0, "too_close_to_tell": 1}, "on_each_pair's_order": {"agree": 3, "disagree": 0, "too_close_to_tell": 3}, "mean_difference": 0.235, "mean_absolute_difference_as_percent_of_the_mean_size": 101.1, "mean_absolute_difference_in_changes_between_members_as_percent_of_their_mean_size": 152.6}}}, {"quantity": "the energy of the whole removal from this site by that reagent, in eV", "methods_and_checks": ["A model of a step in thermal atomic layer etching. Materials and reagents are varied systematically, so this pair needn't be a known or workable etch. Each value is the energy of its equation's right side less the left, so a large positive one is a very unfavourable step. What isn't in square brackets is a gas. Each gas is the one written molecule, though some would condense or form dimers, as those of Al and Ga do strongly. Plane-wave PAW DFT, with no zero-point terms. Learned potentials proposed the structures, r²SCAN+rVV10 converged them, and any other method is a single point on those. RPBE has no dispersion term, so can put a state that dispersion binds, as it does a large adsorbed molecule, far too high. This sort missed our check against the temperatures at which chlorosilanes and TiCl₄ begin to etch fluoride powders, which tests only an order. Over 17 cases, the energy of an atom's whole removal from one flat face in r²SCAN+rVV10 put 28 of 38 like pairs (74%) in the measured order, where the mark was 75% and chance gives 50%. Those cases rest on seven slabs, and no other ligand or sort of surface was tested. With two or more ligands on the atom, one search alone can miss a far lower form. "], "members": [{"member": "1", "note": "[surface] + SiCl₄ → [vacancy] + HfF₃Cl + SiFCl₃. It starts from a rebuilt surface, 0.21 eV below the prepared one in r²SCAN+rVV10, in which the Hf atom has 5 F and 1 O as neighbours. An O and an F beside that atom have traded sites. Around the vacancy, 1 of the surface's own O has changed site. That state's energy includes this, on which the methods can differ much. The whole face can rebuild to a lower form. Its own record lists a doubt.", "r²SCAN+rVV10": 4.16, "HSE06-D3(BJ)": 3.95, "rev-vdW-DF2": 3.36, "RPBE": 1.72, "ωB97M-V": 4.32}, {"member": "2", "note": "[surface] + 2 SiCl₄ → [vacancy] + HfF₂Cl₂ + 2 SiFCl₃. It starts from a rebuilt surface, 0.21 eV below the prepared one in r²SCAN+rVV10, in which the Hf atom has 5 F and 1 O as neighbours. An O and an F beside that atom have traded sites. Around the vacancy, 1 of the surface's own O has changed site. That state's energy includes this, on which the methods can differ much. The whole face can rebuild to a lower form. Its own record lists a doubt.", "r²SCAN+rVV10": 3.81, "HSE06-D3(BJ)": 3.65, "rev-vdW-DF2": 3.09, "RPBE": 1.48, "ωB97M-V": 3.98}, {"member": "3", "note": "[surface] + 3 SiCl₄ → [vacancy] + HfFCl₃ + 3 SiFCl₃. It starts from a rebuilt surface, 0.21 eV below the prepared one in r²SCAN+rVV10, in which the Hf atom has 5 F and 1 O as neighbours. An O and an F beside that atom have traded sites. Around the vacancy, 1 of the surface's own O has changed site. That state's energy includes this, on which the methods can differ much. The whole face can rebuild to a lower form. Its own record lists a doubt.", "r²SCAN+rVV10": 3.46, "HSE06-D3(BJ)": 3.34, "rev-vdW-DF2": 2.82, "RPBE": 1.25, "ωB97M-V": 3.65}, {"member": "4", "note": "[surface] + 4 SiCl₄ → [vacancy] + HfCl₄ + 4 SiFCl₃. It starts from a rebuilt surface, 0.21 eV below the prepared one in r²SCAN+rVV10, in which the Hf atom has 5 F and 1 O as neighbours. An O and an F beside that atom have traded sites. Around the vacancy, 1 of the surface's own O has changed site. That state's energy includes this, on which the methods can differ much. The whole face can rebuild to a lower form. Its own record lists a doubt.", "r²SCAN+rVV10": 3.12, "HSE06-D3(BJ)": 3.02, "rev-vdW-DF2": 2.55, "RPBE": 1.02, "ωB97M-V": 3.33}], "agreement": {"margin": 0.03, "all methods but RPBE": {"on_each_member's_sign": {"agree": 4, "disagree": 0}, "on_each_pair's_order": {"agree": 6, "disagree": 0}}, "all methods": {"on_each_member's_sign": {"agree": 4, "disagree": 0}, "on_each_pair's_order": {"agree": 6, "disagree": 0}}, "HSE06-D3(BJ) against r²SCAN+rVV10": {"on_each_member's_sign": {"agree": 4, "disagree": 0}, "on_each_pair's_order": {"agree": 6, "disagree": 0}, "mean_difference": -0.148, "mean_absolute_difference_as_percent_of_the_mean_size": 4.1, "mean_absolute_difference_in_changes_between_members_as_percent_of_their_mean_size": 10.7}, "rev-vdW-DF2 against r²SCAN+rVV10": {"on_each_member's_sign": {"agree": 4, "disagree": 0}, "on_each_pair's_order": {"agree": 6, "disagree": 0}, "mean_difference": -0.683, "mean_absolute_difference_as_percent_of_the_mean_size": 18.8, "mean_absolute_difference_in_changes_between_members_as_percent_of_their_mean_size": 22.2}, "ωB97M-V against r²SCAN+rVV10": {"on_each_member's_sign": {"agree": 4, "disagree": 0}, "on_each_pair's_order": {"agree": 6, "disagree": 0}, "mean_difference": 0.182, "mean_absolute_difference_as_percent_of_the_mean_size": 5.0, "mean_absolute_difference_in_changes_between_members_as_percent_of_their_mean_size": 4.9}, "RPBE against r²SCAN+rVV10": {"on_each_member's_sign": {"agree": 4, "disagree": 0}, "on_each_pair's_order": {"agree": 6, "disagree": 0}, "mean_difference": -2.27, "mean_absolute_difference_as_percent_of_the_mean_size": 62.4, "mean_absolute_difference_in_changes_between_members_as_percent_of_their_mean_size": 32.9}}}]}